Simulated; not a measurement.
{"formula": "Ba2Pd6ZnGe", "space_group": "C2/m", "property": "Bader charges", "method": {"name": "r²SCAN, with Bader's analysis of the density", "program": "our DFT code", "known_error": "In our tests on over 100 crystals, our DFT code's and VASP's mean charges of an element differed by 0.01 e in the median, and by about 0.3 e at most, in perchlorates, where our DFT code's match a calculation with all the electrons."}, "notes": ["Sites are numbered by element in the order of the structure's list, and are given only where an element's atoms differ by 0.05 e or more.", "A Bader charge is not an oxidation state: in a salt it's usually smaller, and in an alloy it also counts how the atoms share the space.", "Our own script averages the atoms' charges, and gives any maximum of the density on a bond between two like atoms of a non-metal or metalloid to those atoms.", "Electrons between the atoms, as in an electride, count as an atom's unless the density has a maximum there."], "values": {"mean_charges_e": {"Ba": 1.31, "Pd": -0.51, "Zn": 0.2, "Ge": 0.21}, "charges_of_unlike_sites_e": {"Pd1": -0.44, "Pd2": -0.54}, "mean_basin_volumes_Å3": {"Ba": 26.2, "Pd": 21.9, "Zn": 15.9, "Ge": 17.1}}, "structure": {"cell": {"a": 12.228, "b": 5.687, "c": 8.254, "beta": 130.84}, "sites": [["Ba", "4i", 0.2579, 0, 0.806], ["Pd", "4i", 0.249, 0, 0.3813], ["Pd", "8j", 0.0233, 0.2429, 0.2839], ["Zn", "2a", 0, 0, 0], ["Ge", "2d", 0, 0.5, 0.5]], "relaxed_in": "r²SCAN", "starting_structure": "a calculated one from the Alexandria database"}, "ground_state": {"method": "r²SCAN", "program": "our DFT code", "energy_above_hull_meV_per_atom": 58, "magnetic_order": "none"}, "run_times": {"this_property": ["Our DFT code, r²SCAN single point with Bader charges (10 atoms, 486 k-points): 16 s on 16 vCPUs (AMD EPYC)."]}}